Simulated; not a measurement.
{"formula": "Sr2PtSn6", "space_group": "P-3m1", "property": "electric field gradients and quadrupole couplings", "method": {"name": "r²SCAN", "program": "dft", "known_error": "These runs use's own PAW data, which differ from the ground state's."}, "notes": ["The gradients are for atoms at rest. Vzz is the tensor's principal value of largest size. A coupling is the size of eQVzz/h, for the isotope's tabulated quadrupole moment Q (Stone, IAEA, INDC(NDS)-0833, 2021).", "Spin–orbit coupling is left out, which can move the gradients at and beside Pt and Sn. In our tests it moved some heavy elements' by next to nothing, and Bi's in Bi₂Se₃ by over half.", "We haven't compared a gradient at Pt with measurement, so the known error doesn't cover it.", "The remaining notes are on the crystal's structure and ground state.", "r²SCAN puts grey tin, the reference for Sn, about 0.1 eV per atom too far below white tin, the metal (against the real difference in Mehl et al., arXiv:2010.07168). So a metal's formation energy can be about 0.1 eV too high for each Sn atom, as our fit to measured intermetallics also finds, with a wide scatter. That changes its energy above the hull only where elemental Sn is a competing phase."], "caution": "Some of these results are doubtful; see the notes after them.", "values": {"sites": {"Sr": {"Vzz_1e21_V_per_m2": 0.54, "asymmetry": 0.0, "isotope": "87Sr", "quadrupole_coupling_size_MHz": 3.95, "highest_NQR_line_MHz": 0.659}, "Pt": {"Vzz_1e21_V_per_m2": -10.3, "asymmetry": 0.0, "Vzz_axis": "along c"}, "Sn": {"Vzz_1e21_V_per_m2": -9.64, "asymmetry": 0.62}}}, "structure": {"cell": {"a": 6.797, "c": 6.039}, "sites": [["Sr", "2d", "1/3", "2/3", 0.1676], ["Pt", "1a", 0, 0, 0], ["Sn", "6i", 0.1725, 0.8275, 0.6907]], "relaxed_in": "r²SCAN", "starting_structure": "a calculated one from the Alexandria database"}, "ground_state": {"method": "r²SCAN", "program": "dft", "energy_above_hull_meV_per_atom": 60, "magnetic_order": "none"}, "notes_on_the_results": {"notes": ["By Löwdin's projections in the DFT code, Pt's d orbitals hold 9.07 electrons, and dxy + dx²−y² − (dxz + dyz)/2 − dz² is +0.08, with z along the axis of Vzz. These counts move charge from anions to cations, so they compare only between sites with like neighbours, and to about 0.03 electron. A positive imbalance makes Vzz more positive, but uneven p orbitals, which aren't counted, often outweigh it.", "The gradient at Pt is what is left of large parts that cancel.", "At Sr and Sn, a coarser mesh of k-points may change the gradient by up to a quarter, or by 0.04 × 10²¹ V/m² where it is small."]}, "run_times": {"this_property": ["r²SCAN single point with electric field gradients (9 atoms, 2,058 k-points): 62 s on 4 vCPUs (Intel Xeon).", "r²SCAN single point with electric field gradients on a coarser k-mesh as a check (9 atoms, 900 k-points): 76 s on 4 vCPUs (Intel Xeon).", "r²SCAN single point (9 atoms, 486 k-points): 30 s on 4 vCPUs (AMD EPYC).", "Together these used 11 vCPU-minutes."]}}